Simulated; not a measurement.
{"formula": "Hf2C", "space_group": "Pnma", "property": "electric field gradients and quadrupole couplings", "method": {"name": "r²SCAN", "program": "dft", "known_error": "In our tests on 74 crystals, 83 quadrupole couplings of various elements lay typically 10% from the measured ones, and within 25% four times in five, though small ones can be far off."}, "notes": ["The gradients are for atoms at rest. Vzz is the tensor's principal value of largest size. A coupling is the size of eQVzz/h, for the isotope's tabulated quadrupole moment Q (Stone, IAEA, INDC(NDS)-0833, 2021). A site's number counts its element's sites in the structure's order.", "Spin–orbit coupling is left out, which can move the gradients at and beside Hf. In our tests it moved some heavy elements' by next to nothing, and Bi's in Bi₂Se₃ by over half."], "caution": "Some of these results are doubtful; see the notes after them.", "structure": {"cell": {"a": 10.997, "b": 3.344, "c": 5.357}, "sites": [["Hf", "4c", 0.0273, 0.25, 0.242], ["Hf", "4c", 0.2193, 0.25, 0.8181], ["C", "4c", 0.3721, 0.25, 0.5345]], "relaxed_in": "r²SCAN", "starting_structure": "a calculated one from the Alexandria database"}, "values": {"sites": {"Hf1": {"Vzz_1e21_V_per_m2": 4.92, "asymmetry": 0.21, "Vzz_axis": "at 87° to its shortest bond (to C)", "isotope": "177Hf", "quadrupole_coupling_size_MHz": 401, "highest_NQR_line_MHz": 85.6}, "Hf2": {"Vzz_1e21_V_per_m2": 33.3, "asymmetry": 0.8, "Vzz_axis": "at 87° to its shortest bond (to C)", "isotope": "177Hf", "quadrupole_coupling_size_MHz": 2710, "highest_NQR_line_MHz": 541}, "C": {"Vzz_1e21_V_per_m2": 0.48, "asymmetry": 0.22}}}, "ground_state": {"method": "r²SCAN", "program": "dft", "energy_above_hull_meV_per_atom": 57, "magnetic_order": "none"}, "notes_on_the_results": {"notes": ["At C, a coarser mesh of k-points may change the gradient by up to a quarter, or by 0.04 × 10²¹ V/m² where it is small.", "Where the asymmetry is near 1, Vzz's sign and axis say little.", "The remaining notes are on the crystal's structure and ground state.", "Another structure of this formula, one built by analogy with a form of Ti₂C, in space group Fd-3m, lies 49 meV per atom below the crystal."]}, "run_times": {"this_property": ["r²SCAN single point with electric field gradients, 2 runs (12 atoms): 25 s (462 k-points) and 40 s (960 k-points) on 16 vCPUs (Intel Xeon)."]}}